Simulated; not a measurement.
{"formula": "Ir7Cu", "space_group": "Fm-3m", "property": "relaxed structure and formation energy", "method": {"name": "r²SCAN", "program": "our DFT code", "known_error": "On alloys and other crystals with few anions or none in our tests, it missed measured formation enthalpies by 0.05 eV per atom and volumes by 1.5% on average. Its competing phases and elements may have used any of our builds. Put on one zero, their energies agreed within 0.13 meV per atom in nine of ten, but about one magnetic run in fifty ended in another state."}, "notes": ["A learned potential took the relaxation's first steps, and DFT finished it. No distortion of lower symmetry was looked for, except any that an order of spins or orbitals brings, so the crystal may be unstable against one.", "The values with spin–orbit coupling rest on a further run, with no atom moved. All the others leave it out. In our tests on six compounds, our DFT code and VASP differed by 0.01 eV per atom on average in the coupling's effect on the formation energy.", "The hull is built from a list of measured and predicted phases of these elements, in the same method. Most of those were relaxed by a learned potential and then loosely by DFT, which in a few left the potential's cell as it was.", "In our tests the cohesive energies of 22 transition metals missed by 0.4 eV per atom on average, and a compound carries its elements' errors in proportion.", "The states at the Fermi level are averaged over about 0.1 eV.", "A label such as Ir1 counts that element's sites, in the structure's order.", "The formation energy is relative to fcc Ir and fcc Cu.", "Our list of phases has no other structure of this formula, so none was compared."], "values": {"formation_energy_eV_per_atom": 0.079, "energy_above_hull_meV_per_atom": 79, "cohesive_energy_eV_per_atom": 6.64, "band_gap_eV": 0.0, "states_at_fermi_level_per_eV_per_atom": 1.18, "unenhanced_sommerfeld_coefficient_mJ_per_K2_per_mol_of_atoms": 2.78, "density_g_per_cm3": 20.91, "volume_Å3_per_atom": 13.98, "magnetic_order": "none", "formation_energy_with_spin_orbit_eV_per_atom": 0.063, "band_gap_with_spin_orbit_eV": 0.0, "states_at_fermi_level_with_spin_orbit_per_eV_per_atom": 1.14, "dimensions_of_bonding": 3, "is_polar": false, "nearest_neighbours_Å": {"Ir–Cu": 2.7, "Ir–Ir": 2.7}, "neighbours": {"Ir1": "12 Ir at 2.70 Å [cuboctahedron]", "Ir2": "10 Ir at 2.70 Å and 2 Cu at 2.70 Å [cuboctahedron]", "Cu": "12 Ir at 2.70 Å [cuboctahedron]"}, "lowest_mixture_of_other_formulas": [{"formula": "Ir", "share_of_atoms": 0.875}, {"formula": "Cu", "share_of_atoms": 0.125}], "energy_above_that_mixture_meV_per_atom": 79}, "structure": {"cell": {"a": 7.649}, "sites": [["Ir", "4a", 0, 0, 0], ["Ir", "24d", 0, 0.25, 0.25], ["Cu", "4b", 0.5, 0.5, 0.5]], "relaxed_in": "r²SCAN", "before_relaxation": {"source": "a calculated one from the Alexandria database", "space_group": "Fm-3m", "cell": {"a": 7.712}, "sites": [["Ir", "4a", 0, 0, 0], ["Ir", "24d", 0, 0.25, 0.25], ["Cu", "4b", 0.5, 0.5, 0.5]]}}, "notes_on_the_results": {"notes": ["No lower state came from starting with parallel or opposed spins. The first, coarse run had moments, which died in the relaxation."]}, "run_times": {"relaxation_and_ground_state": ["The learned potential PET-MAD, first guess at the structure, which DFT may not use (8 atoms): 19 s on 4 vCPUs (Intel Xeon).", "Our DFT code, r²SCAN single point, 10 runs (8 atoms): from 2 s (7×7×7 k-mesh, light settings) to 38 s (7×7×7 k-mesh, spin-polarised, light settings) on 4 vCPUs, summing to 1.9 min.", "Our DFT code, r²SCAN single point (16 atoms, 216 k-points, spin-polarised, light settings): 14 s on 16 vCPUs (AMD EPYC 9R45).", "Our DFT code, r²SCAN relaxation, 2 runs (8 atoms, 7×7×7 k-mesh, spin-polarised, 4 steps): 19 to 28 s each on 4 vCPUs (Intel Xeon).", "Our DFT code, r²SCAN single point with band energies (8 atoms, 432 k-points, bands at 72 k-points): 14 s on 4 vCPUs (Intel Xeon 6975P-C).", "Our DFT code, r²SCAN single point with density of states (8 atoms, 6×6×6 k-mesh, 12×12×12 k-mesh for the density of states): 10 s on 4 vCPUs (Intel Xeon Platinum 8488C).", "Our DFT code, r²SCAN+SOC single point with density of states (8 atoms, 6×6×6 k-mesh, 12×12×12 k-mesh for the density of states): 3 s on one H100 GPU.", "Together these used 17 vCPU-minutes and 3 s of an H100."]}}